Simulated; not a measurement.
{"formula": "Ac2Te2S", "space_group": "Cmc2_1", "property": "Bader charges", "method": {"name": "r²SCAN+rVV10, with Bader's analysis of the density", "program": "our DFT code", "known_error": "In our tests on over 100 crystals, our DFT code's and VASP's mean charges of an element differed by 0.01 e in the median, and by about 0.3 e at most, in perchlorates, where our DFT code's match a calculation with all the electrons."}, "notes": ["Sites are numbered by element in the order of the structure's list, and are given only where an element's atoms differ by 0.05 e or more.", "A Bader charge is not an oxidation state: in a salt it's usually smaller, and in an alloy it also counts how the atoms share the space.", "Our own script averages the atoms' charges, and gives any maximum of the density on a bond between two like atoms of a non-metal or metalloid to those atoms.", "The values leave out spin–orbit coupling.", "The remaining notes are on the crystal's structure and ground state.", "The gap in r²SCAN+rVV10 is typically 20 to 30% too narrow, by our tests.", "With spin–orbit coupling a gap in r²SCAN+rVV10 is usually too narrow, so it needn't be nearer the real one than the gap without."], "structure": {"cell": {"a": 4.706, "b": 18.319, "c": 8.437}, "sites": [["Ac", "4a", 0, 0.0518, 0], ["Ac", "4a", 0, 0.3229, 0.0742], ["Te", "4a", 0, 0.3026, 0.4705], ["Te", "4a", 0, 0.4516, 0.8023], ["S", "4a", 0, 0.0955, 0.6592]], "relaxed_in": "r²SCAN+rVV10", "starting_structure": "a calculated one from the Alexandria database"}, "values": {"mean_charges_e": {"Ac": 1.98, "Te": -1.3, "S": -1.37}, "charges_of_unlike_sites_e": {"Te1": -1.33, "Te2": -1.26}, "mean_basin_volumes_Å3": {"Ac": 27.0, "Te": 49.2, "S": 29.4}}, "ground_state": {"method": "r²SCAN+rVV10", "program": "our DFT code", "energy_above_hull_meV_per_atom": 35, "magnetic_order": "none"}, "run_times": {"this_property": ["Our DFT code, r²SCAN+rVV10 single point with Bader charges (10 atoms, 144 k-points): 1.9 min on 4 vCPUs (Intel Xeon)."]}}